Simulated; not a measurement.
{"formula": "SnN2I2", "space_group": "C2/m", "property": "orbital make-up of the electronic states", "method": {"name": "r²SCAN+rVV10, with Löwdin's projections of the states", "program": "our DFT code", "known_error": "In our tests on 61 crystals, our DFT code and VASP agreed within 0.05 eV on a centre and 1 point on a share nine times in ten, but another choice of orbitals often changes a share by 10 to 60% of itself, and typically moves a centre by 0.1 eV, or by 0.3 for an early metal's d and 0.7 for a metal's p."}, "notes": ["Our DFT code projects the states on free atoms' orbitals, made orthogonal by Löwdin's method, and our own script averages over energy, so counts and shares are approximate.", "A shell's centre is the mean energy of the middle 80% of its filled states, over all its element's atoms, and its marks are the means around their 10% and 90% points. Its count includes its share of the bonds, so a formally empty shell has one too.", "What a shell has below the lowest energy that is counted, as in the 2s bands of N, O and F, is left out, so its count can be short.", "Energies are from the valence-band top, and states are counted down to −12 eV, or −17 for Sn 5s. A shell may have gaps between its marks, so its centre is a mean and needn't be a level. Weight in a distant band can pull a mark far out, and the centre too.", "The shares of the highest filled and the lowest empty state are means over any states that are degenerate with them. Those within 0.3 eV can differ, since a flatter band nearby can outweigh that state.", "The rest of the states lies in shells that aren't named, such as most elements' outer s, or in no orbital, as between the atoms.", "These states are calculated without spin–orbit coupling, which would split I 5p and Sn 5p.", "The remaining notes are on the crystal's structure and ground state.", "The gap in r²SCAN+rVV10 is typically 20 to 30% too narrow, by our tests.", "With spin–orbit coupling a gap in r²SCAN+rVV10 is usually too narrow, so it needn't be nearer the real one than the gap without."], "caution": "The crystal's structure or ground state is in some doubt; see the notes after the results.", "structure": {"cell": {"a": 7.693, "b": 4.467, "c": 9.96, "beta": 90.77}, "sites": [["Sn", "2a", 0, 0, 0], ["N", "4i", 0.07, 0, 0.5106], ["I", "4i", 0.3373, 0, 0.1881]], "relaxed_in": "r²SCAN+rVV10", "starting_structure": "a calculated one from the Alexandria database"}, "values": {"filled_shells": {"Sn 5s": {"electrons_per_atom": 2.0, "centre_eV": -5.28, "lower_mark_eV": -7.5, "upper_mark_eV": -0.2}, "Sn 5p": {"electrons_per_atom": 1.4, "centre_eV": -2.81, "lower_mark_eV": -3.5, "upper_mark_eV": -2.0}, "N 2p": {"electrons_per_atom": 3.0, "centre_eV": -5.93, "lower_mark_eV": -7.7, "upper_mark_eV": -4.7}, "I 5p": {"electrons_per_atom": 5.2, "centre_eV": -1.97, "lower_mark_eV": -3.9, "upper_mark_eV": -0.6}}, "shares_within_0.3_eV_of_the_valence_band_top_percent": {"I 5p": 74, "Sn 5s": 24, "Sn 5p": 1, "the rest": 1}, "shares_within_0.3_eV_of_the_conduction_band_bottom_percent": {"Sn 5p": 76, "I 5p": 9, "the rest": 14}, "shares_of_the_highest_filled_state_percent": {"I 5p": 74, "Sn 5s": 24, "the rest": 1}, "shares_of_the_lowest_empty_state_percent": {"Sn 5p": 78, "I 5p": 6, "the rest": 16}}, "ground_state": {"method": "r²SCAN+rVV10", "program": "our DFT code", "energy_above_hull_meV_per_atom": 16, "magnetic_order": "none"}, "notes_on_the_results": {"notes": ["The remaining notes are on the crystal's structure and ground state.", "The crystal's relaxation moved far from the starting structure."]}, "run_times": {"this_property": ["Our DFT code, r²SCAN+rVV10 single point with density of states (5 atoms, 147 k-points, 1,176-point k-mesh for the density of states): 18 s on 16 vCPUs (Intel Xeon)."]}}